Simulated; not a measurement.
{"material": "C2/m Ni₃Sn₄(001) on I-4 Ni₃P(100)", "family": "joints between two conductors", "design": {"substrate": "Ni3P", "film": "Ni3Sn4", "fit": 1}, "method": "One abrupt interface between two stoichiometric slabs in vacuum, at 0 K, with the film strained to the substrate. Indices are on the axes of each space group's standard setting. Each crystal was relaxed beforehand in r²SCAN+rVV10 in VASP. The learned potential PET-MAD ranked its faces and endings, and with D3 chose the arrangement, and but for magnetic metals and some other magnets set the film's thinning and inner displacements and each slab's far face, which DFT holds as they are. r²SCAN+rVV10 in our DFT code (PAW, 480 eV, dipole correction) relaxed up to 6 Å on each side of the interface, and the same atoms of each slab alone, for up to three pairs of endings. The values are those of the pair with the highest work of separation less the cost of its two cuts, which is the potential's less what the bare slabs gain in DFT.", "check_against_measurements": {"summary": "The works were compared with published values for 30 pairs. The 6 pairs of solid elements, whose values rest on estimated surface energies, were 0.27 J/m² off (root mean square), but the 24 of a metal on a carbide, nitride or boride, mostly measured as liquid drops and then raised by 28% (the median by which the solid metals' calculated surface energies exceed their liquids' measured surface tensions), were 1.3 J/m² too high on average, and their differences hardly beat predicting none (1.15 against 1.26 J/m²). The work functions of 41 faces, nearly all of elements, were 0.31 eV off, and 0.11 eV too low on average. Works between other compounds, and the distance, are unchecked. About a fifth of the library was added after this comparison: most of its magnets, ordered alloys and semimetals, every crystal of over 24 atoms, and those with Pr, Nd or a noble gas.", "properties": {"work of separation": {"bar": "missed, with an error in a change of 1.18 J/m², against a bar of 0.45 and 1.44 for predicting no change", "least_change_taken_as_resolved": "1.45 J/m²"}, "contact potential": {"bar": "missed, with an error in a change of 0.41 eV, against a bar of 0.30 and 0.82 for predicting no change", "least_change_taken_as_resolved": "0.45 eV"}}}, "warnings": ["Nothing tests how far the two crystals would react in time, or whether this interface could be grown. Other faces, endings or oxygen contents can give very different values."], "substrate": {"formula": "Ni3P", "space_group": "I-4", "lattice_lengths_A": [8.844, 8.844, 4.317], "face": "(100)", "cells_in_the_ending": 1, "outer_planes_before_relaxing": "Ni₂, NiP at 0.7 Å, NiP at 1.3 Å, Ni₂ at 1.9 Å (the cut goes through a plane of Ni₃, and leaves it partly filled, with Ni₂)", "on_the_relaxed_bare_face": "each element's outermost atom lies at a depth of 0.0 Å for Ni and 0.4 Å for P", "bare_work_function_eV": 4.75}, "film": {"formula": "Ni3Sn4", "space_group": "C2/m", "lattice_lengths_A": [12.135, 4.041, 5.201], "face": "(001)", "cells_in_the_ending": 1, "outer_planes_before_relaxing": "NiSn, Sn at 0.7 Å, Ni at 1.7 Å, Sn at 2.6 Å", "on_the_relaxed_bare_face": "each element's outermost atom lies at a depth of 0.0 Å for Sn and 0.1 Å for Ni", "note": "The lattice lengths are the unstrained crystal's, and the bare levels the strained film's.", "bare_work_function_eV": 4.42}, "fit": "3 cells of Ni₃Sn₄(001) on 2 of Ni₃P(100), with [130] along [001], in 76.4 Å² and 159 atoms; the film is strained by +3.1% and +0.7% in the plane and −1.4% along its normal", "values": {"work_of_separation_J_per_m2": 2.75, "shortest_distance_across_A": 2.24, "contact_potential_eV": -0.32}, "standard_errors": {}, "definitions": {"work_of_separation_J_per_m2": "The energy to part the interface into two relaxed slabs, with the film still strained.", "shortest_distance_across_A": "The shortest distance between an atom of the substrate and one of the film.", "contact_potential_eV": "The film's work function less the substrate's, on the bare faces that join."}, "search": ["the learned potential PET-MAD, with D3's dispersion, relaxed 96 placings of 3 pairs of endings, and has a work of separation of 2.92 J/m² for this one", "Ni₃P ends, before relaxing and in one cell of its face, in Ni₂, NiP at 0.7 Å, NiP at 1.3 Å, Ni₂ at 1.9 Å (the cut goes through a plane of Ni₃, and leaves it partly filled, with Ni₂)", "Ni₃Sn₄ ends, before relaxing and in one cell of its face, in NiSn, Sn at 0.7 Å, Ni at 1.7 Å, Sn at 2.6 Å"], "other_endings": ["in the same DFT with Ni₃P ending in NiP, Ni at 0.4 Å, Ni₂ at 0.8 Å, Ni at 1.2 Å, which ranks 0.12 J/m² behind: contact potential −0.42 eV and work of separation 2.55 J/m², with a bare work function of 4.84 eV for Ni₃P and Ni–P nearest across (its joined cell's furthest atom, of Sn, moved 0.52 Å)", "in the same DFT with Ni₃P ending in Ni, NiP at 0.4 Å, Ni at 0.7 Å, NiP at 1.3 Å (the cut goes through a plane of Ni₂, and leaves it partly filled, with Ni), which ranks 0.15 J/m² behind: contact potential −0.37 eV and work of separation 2.59 J/m², with a bare work function of 4.79 eV for Ni₃P and Ni–P nearest across (its joined cell's furthest atom, of Ni, moved 0.64 Å)"], "bonding": "shortest distance across 2.24 Å (Ni–P, the film's atom first); contacts within 1.17 times their covalent radii and 0.7 Å of both atoms' shortest: Ni–P 3.9 per nm² at 2.24–2.49 Å, Sn–Ni 18.3 per nm² at 2.40–2.75 Å, Ni–Ni 9.2 per nm² at 2.42–2.87 Å, Sn–P 2.6 per nm² at 2.75–2.84 Å", "structure": {"cell_A": [[8.634, 0.0, 0.0], [0.0, 8.844, 0.0], [0.0, 0.0, 40.32]], "symbols": "Ni Ni P Ni Ni P Ni Ni Ni Ni P Ni Ni P Ni Ni Ni Ni P Ni Ni P Ni Ni Ni Ni P Ni Ni P Ni Ni Ni Ni P Ni Ni P Ni Ni Ni Ni P Ni Ni P Ni Ni Ni Ni P Ni Ni P Ni Ni Ni Ni P Ni Ni P Ni Ni Ni Ni P Ni Ni P Ni Ni Ni Ni P Ni Ni P Ni Ni Ni Ni P Ni Ni P Ni Ni Ni Ni P Ni Ni P Ni Ni Ni Sn Sn Ni Sn Sn Ni Ni Sn Sn Ni Sn Sn Ni Ni Sn Sn Ni Sn Sn Ni Ni Sn Sn Ni Sn Sn Ni Ni Sn Sn Ni Sn Sn Ni Ni Sn Sn Ni Sn Sn Ni Ni Sn Sn Ni Sn Sn Ni Ni Sn Sn Ni Sn Sn Ni Ni Sn Sn Ni Sn Sn Ni", "substrate_atoms": 96, "positions_from_the_learned_potential_A": [[2.09, 0.78, 6.84], [0.01, 7.9, 7.06], [3.3, 2.48, 6.96], [1.06, 3.15, 7.25], [1.03, 5.65, 7.78], [3.16, 6.29, 7.74], [0.07, 1.02, 8.22], [2.1, 8.05, 8.5], [3.3, 4.18, 8.41], [2.21, 1.99, 9.04], [1.16, 4.02, 9.29], [8.62, 7.29, 9.46], [2.2, 5.88, 9.95], [3.31, 0.39, 10.0], [4.31, 2.51, 10.37], [1.15, 0.28, 10.68], [4.29, 5.06, 10.85], [2.19, 3.45, 11.18], [0.98, 6.92, 11.43], [3.11, 7.64, 11.6], [3.14, 1.19, 12.14], [1.0, 1.9, 12.28], [2.2, 5.41, 12.53], [4.28, 3.74, 12.84], [1.18, 8.56, 13.05], [4.3, 6.37, 13.34], [3.32, 8.42, 13.75], [2.18, 2.94, 13.8], [0.0, 1.5, 14.31], [1.16, 4.85, 14.38], [2.13, 6.87, 14.77], [3.36, 4.7, 15.07], [2.13, 0.72, 15.24], [0.06, 7.86, 15.56], [3.17, 2.59, 15.82], [0.93, 3.21, 15.95], [1.05, 5.55, 16.64], [3.16, 6.32, 16.67], [0.03, 0.98, 16.97], [2.17, 8.15, 17.15], [3.3, 4.3, 17.51], [2.19, 2.01, 17.7], [1.13, 3.87, 18.17], [0.08, 7.35, 18.05], [1.88, 5.7, 19.13], [3.43, 0.42, 18.62], [4.31, 2.56, 18.97], [1.24, 0.32, 19.2], [6.41, 0.78, 6.84], [4.33, 7.9, 7.06], [7.61, 2.48, 6.96], [5.38, 3.15, 7.25], [5.35, 5.65, 7.78], [7.47, 6.29, 7.74], [4.39, 1.02, 8.22], [6.42, 8.05, 8.5], [7.62, 4.18, 8.41], [6.53, 1.99, 9.04], [5.47, 4.02, 9.29], [4.3, 7.29, 9.46], [6.52, 5.88, 9.95], [7.62, 0.39, 10.0], [8.63, 2.51, 10.37], [5.47, 0.28, 10.68], [8.61, 5.06, 10.85], [6.5, 3.45, 11.18], [5.3, 6.92, 11.43], [7.43, 7.64, 11.6], [7.45, 1.19, 12.14], [5.31, 1.9, 12.28], [6.52, 5.41, 12.53], [8.59, 3.74, 12.84], [5.5, 8.56, 13.05], [8.61, 6.37, 13.34], [7.64, 8.42, 13.75], [6.5, 2.94, 13.8], [4.35, 1.51, 14.3], [5.49, 4.85, 14.38], [6.46, 6.87, 14.78], [7.67, 4.69, 15.07], [6.44, 0.65, 15.28], [4.35, 7.83, 15.57], [7.44, 2.49, 15.87], [5.31, 3.27, 16.03], [5.32, 5.65, 16.61], [7.51, 6.29, 16.66], [4.38, 1.02, 16.81], [6.36, 8.08, 17.21], [7.58, 4.12, 17.44], [6.45, 1.86, 17.78], [5.52, 4.16, 18.26], [4.13, 7.13, 18.39], [6.57, 6.07, 18.8], [7.65, 0.23, 18.82], [8.43, 2.46, 19.19], [5.52, 8.83, 19.38], [7.11, 3.28, 33.43], [7.45, 5.86, 33.48], [3.93, 6.57, 33.05], [5.55, 4.86, 32.04], [7.23, 3.12, 31.0], [6.66, 6.69, 30.49], [4.04, 6.41, 30.33], [5.18, 8.18, 28.72], [8.29, 4.98, 28.6], [4.87, 5.57, 27.98], [6.51, 3.85, 27.05], [5.29, 8.02, 26.12], [7.62, 5.66, 25.49], [4.97, 5.41, 25.38], [6.09, 7.16, 23.75], [3.43, 6.88, 23.64], [5.74, 4.58, 23.04], [7.53, 3.0, 22.12], [6.06, 6.99, 21.12], [8.38, 4.83, 20.42], [5.77, 4.37, 20.46], [1.36, 6.23, 33.43], [1.69, 8.81, 33.48], [6.81, 0.67, 33.05], [8.43, 7.81, 32.04], [1.48, 6.07, 31.0], [0.9, 0.8, 30.49], [6.92, 0.51, 30.33], [8.06, 2.29, 28.72], [2.53, 7.93, 28.6], [7.74, 8.52, 27.98], [0.76, 6.8, 27.05], [8.16, 2.13, 26.12], [1.87, 8.61, 25.49], [7.85, 8.36, 25.38], [0.37, 1.27, 23.84], [6.39, 1.0, 23.71], [8.62, 7.5, 23.0], [1.62, 5.73, 22.0], [0.56, 1.28, 21.35], [2.74, 7.55, 20.66], [8.57, 7.45, 20.44], [4.23, 0.34, 33.43], [4.57, 2.91, 33.48], [1.05, 3.62, 33.05], [2.67, 1.92, 32.04], [4.35, 0.18, 31.0], [3.78, 3.74, 30.49], [1.16, 3.46, 30.33], [2.3, 5.24, 28.72], [5.41, 2.03, 28.6], [1.99, 2.62, 27.98], [3.64, 0.9, 27.05], [2.41, 5.08, 26.12], [4.74, 2.71, 25.49], [2.09, 2.46, 25.38], [3.23, 4.25, 23.74], [0.63, 3.99, 23.66], [2.99, 1.67, 23.13], [4.58, 8.74, 22.16], [3.23, 4.04, 20.91], [5.77, 1.85, 20.87], [3.08, 1.3, 20.64]], "relaxed_positions_A": [[2.09, 0.78, 6.84], [0.01, 7.9, 7.06], [3.3, 2.48, 6.96], [1.06, 3.15, 7.25], [1.03, 5.65, 7.78], [3.16, 6.29, 7.74], [0.07, 1.02, 8.22], [2.1, 8.05, 8.5], [3.3, 4.18, 8.41], [2.21, 1.99, 9.04], [1.16, 4.02, 9.29], [8.62, 7.29, 9.46], [2.2, 5.88, 9.95], [3.31, 0.39, 10.0], [4.31, 2.51, 10.37], [1.15, 0.28, 10.68], [4.29, 5.06, 10.85], [2.19, 3.45, 11.18], [0.98, 6.92, 11.43], [3.11, 7.64, 11.6], [3.14, 1.19, 12.14], [1.0, 1.9, 12.28], [2.2, 5.41, 12.53], [4.28, 3.74, 12.84], [1.18, 8.56, 13.05], [4.3, 6.37, 13.34], [3.32, 8.42, 13.75], [2.18, 2.94, 13.8], [0.01, 1.49, 14.32], [1.16, 4.85, 14.38], [2.13, 6.88, 14.79], [3.36, 4.71, 15.09], [2.13, 0.72, 15.26], [0.05, 7.86, 15.57], [3.18, 2.58, 15.82], [0.95, 3.21, 15.95], [1.06, 5.54, 16.66], [3.17, 6.33, 16.69], [0.04, 0.97, 16.98], [2.16, 8.16, 17.18], [3.29, 4.29, 17.52], [2.19, 2.0, 17.69], [1.13, 3.85, 18.19], [0.09, 7.36, 18.07], [1.87, 5.67, 19.2], [3.41, 0.43, 18.65], [4.31, 2.58, 19.02], [1.24, 0.33, 19.23], [6.41, 0.78, 6.84], [4.33, 7.9, 7.06], [7.61, 2.48, 6.96], [5.38, 3.15, 7.25], [5.35, 5.65, 7.78], [7.47, 6.29, 7.74], [4.39, 1.02, 8.22], [6.42, 8.05, 8.5], [7.62, 4.18, 8.41], [6.53, 1.99, 9.04], [5.47, 4.02, 9.29], [4.3, 7.29, 9.46], [6.52, 5.88, 9.95], [7.62, 0.39, 10.0], [8.63, 2.51, 10.37], [5.47, 0.28, 10.68], [8.61, 5.06, 10.85], [6.5, 3.45, 11.18], [5.3, 6.92, 11.43], [7.43, 7.64, 11.6], [7.45, 1.19, 12.14], [5.31, 1.9, 12.28], [6.52, 5.41, 12.53], [8.59, 3.74, 12.84], [5.5, 8.56, 13.05], [8.61, 6.37, 13.34], [7.64, 8.42, 13.75], [6.5, 2.94, 13.8], [4.36, 1.5, 14.32], [5.49, 4.84, 14.38], [6.46, 6.87, 14.79], [7.67, 4.69, 15.09], [6.45, 0.65, 15.3], [4.36, 7.84, 15.57], [7.45, 2.48, 15.88], [5.33, 3.27, 16.04], [5.32, 5.65, 16.65], [7.52, 6.3, 16.68], [4.38, 1.02, 16.84], [6.36, 8.07, 17.25], [7.6, 4.11, 17.46], [6.45, 1.86, 17.79], [5.53, 4.15, 18.28], [4.15, 7.15, 18.42], [6.62, 6.04, 18.8], [7.64, 0.23, 18.84], [8.41, 2.46, 19.24], [5.51, 8.86, 19.4], [7.09, 3.33, 33.49], [7.42, 5.9, 33.54], [3.91, 6.61, 33.11], [5.53, 4.91, 32.1], [7.21, 3.17, 31.06], [6.64, 6.73, 30.55], [4.02, 6.45, 30.38], [5.16, 8.23, 28.78], [8.27, 5.02, 28.66], [4.84, 5.61, 28.04], [6.49, 3.89, 27.11], [5.26, 8.07, 26.18], [7.6, 5.7, 25.55], [4.95, 5.45, 25.44], [6.06, 7.22, 23.79], [3.4, 6.93, 23.69], [5.72, 4.63, 23.07], [7.52, 3.02, 22.17], [6.03, 6.98, 21.12], [8.38, 4.82, 20.46], [5.76, 4.38, 20.5], [1.33, 6.27, 33.49], [1.67, 8.85, 33.54], [6.79, 0.71, 33.11], [8.41, 7.85, 32.1], [1.45, 6.11, 31.06], [0.88, 0.84, 30.55], [6.9, 0.56, 30.38], [8.04, 2.33, 28.78], [2.51, 7.97, 28.66], [7.72, 8.56, 28.04], [0.74, 6.84, 27.11], [8.14, 2.17, 26.18], [1.84, 8.65, 25.55], [7.83, 8.4, 25.44], [0.33, 1.33, 23.88], [6.35, 1.05, 23.77], [8.6, 7.53, 23.04], [1.61, 5.75, 22.05], [0.56, 1.29, 21.39], [2.76, 7.54, 20.68], [8.57, 7.45, 20.48], [4.21, 0.38, 33.49], [4.55, 2.96, 33.54], [1.03, 3.66, 33.11], [2.65, 1.96, 32.1], [4.33, 0.22, 31.06], [3.76, 3.79, 30.55], [1.14, 3.5, 30.38], [2.28, 5.28, 28.78], [5.39, 2.08, 28.66], [1.96, 2.67, 28.04], [3.61, 0.94, 27.11], [2.38, 5.12, 26.18], [4.72, 2.75, 25.55], [2.07, 2.5, 25.44], [3.2, 4.3, 23.78], [0.59, 4.06, 23.72], [2.98, 1.69, 23.18], [4.58, 8.75, 22.2], [3.21, 4.05, 20.97], [5.79, 1.86, 20.92], [3.09, 1.3, 20.7]], "largest_force_eV_per_A": 0.017}, "run_times": ["structure search with the learned potential PET-MAD and D3 (159 atoms): 465 s on 16 vCPUs (AMD EPYC).", "r²SCAN+rVV10 relaxation of a slab in our DFT code, 7 runs (63 to 159 atoms): 88 to 846 s each on 16 vCPUs (AMD EPYC, Intel Xeon).", "r²SCAN+rVV10 single point of a slab in our DFT code, 7 runs (63 to 159 atoms): 79 to 1,216 s each on 16 vCPUs (AMD EPYC, Intel Xeon)."]}